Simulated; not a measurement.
{"formula": "Ir2Cu3", "space_group": "R-3m", "property": "relaxed structure and formation energy", "method": {"name": "r²SCAN", "program": "our DFT code", "known_error": "On alloys and other crystals with few anions or none in our tests, it missed measured formation enthalpies by 0.05 eV per atom and volumes by 1.5% on average. Its competing phases and elements may have used any of our builds. Put on one zero, their energies agreed within 0.13 meV per atom in nine of ten, but about one magnetic run in fifty ended in another state."}, "notes": ["A learned potential took the relaxation's first steps, and DFT finished it. No distortion of lower symmetry was looked for, except any that an order of spins or orbitals brings, so the crystal may be unstable against one.", "The values with spin–orbit coupling rest on a further run, with no atom moved and the spins started along c. All the others leave it out. In our tests on six compounds, our DFT code and VASP differed by 0.01 eV per atom on average in the coupling's effect on the formation energy.", "The hull is built from a list of measured and predicted phases of these elements, in the same method. Most of those were relaxed by a learned potential and then loosely by DFT, which in a few left the potential's cell as it was.", "In our tests the cohesive energies of 22 transition metals missed by 0.4 eV per atom on average, and a compound carries its elements' errors in proportion.", "The states at the Fermi level are averaged over about 0.1 eV.", "A label such as Cu1 counts that element's sites, in the structure's order.", "The formation energy is relative to fcc Ir and fcc Cu.", "Our list of phases has no other structure of this formula, so none was compared."], "caution": "Some of these results are doubtful; see the notes after them.", "structure": {"cell": {"a": 2.655, "c": 31.573}, "sites": [["Ir", "6c", 0, 0, 0.401], ["Cu", "3a", 0, 0, 0], ["Cu", "6c", 0, 0, 0.198]], "relaxed_in": "r²SCAN", "before_relaxation": {"source": "a calculated one from the Alexandria database", "space_group": "R-3m", "cell": {"a": 2.682, "c": 31.894}, "sites": [["Ir", "6c", 0, 0, 0.4008], ["Cu", "3a", 0, 0, 0], ["Cu", "6c", 0, 0, 0.1983]]}}, "values": {"formation_energy_eV_per_atom": 0.069, "energy_above_hull_meV_per_atom": 69, "cohesive_energy_eV_per_atom": 5.12, "band_gap_eV": 0.0, "states_at_fermi_level_per_eV_per_atom": 0.71, "unenhanced_sommerfeld_coefficient_mJ_per_K2_per_mol_of_atoms": 1.69, "density_g_per_cm3": 14.86, "volume_Å3_per_atom": 12.85, "magnetic_order": "antiferromagnetic", "kind_of_order_is_decided_in_this_method": false, "net_moment_μB_per_formula_unit": 0.0, "formation_energy_with_spin_orbit_eV_per_atom": 0.052, "band_gap_with_spin_orbit_eV": 0.0, "states_at_fermi_level_with_spin_orbit_per_eV_per_atom": 0.77, "dimensions_of_bonding": 3, "is_polar": false, "nearest_neighbours_Å": {"Cu–Cu": 2.5, "Ir–Cu": 2.63}, "neighbours": {"Ir": "6 Cu at 2.63 Å and 6 Ir at 2.66 Å [cuboctahedron]", "Cu1": "6 Ir at 2.63 Å and 6 Cu at 2.66 Å [cuboctahedron]", "Cu2": "9 Cu (3 at 2.50 and 6 at 2.66 Å) and 3 Ir at 2.63 Å [cuboctahedron]"}, "lowest_mixture_of_other_formulas": [{"formula": "Cu", "share_of_atoms": 0.6}, {"formula": "Ir", "share_of_atoms": 0.4}], "energy_above_that_mixture_meV_per_atom": 69}, "notes_on_the_results": {"notes": ["The magnetic order is undecided, since the lowest states are too close to rank with confidence. DFT often gives a metal weak moments that the real one lacks, so this one's may not be real.", "Spin–orbit coupling takes its largest spin moment from 0.33 to 0.21 μB."]}, "run_times": {"relaxation_and_ground_state": ["The learned potential PET-MAD, first guess at the structure, which DFT may not use (5 atoms): 18 s on 4 vCPUs (AMD EPYC).", "Our DFT code, r²SCAN single point, 11 runs: from 8 s (5 atoms, 169 k-points, spin-polarised) to 39 s (10 atoms, 361 k-points, spin-polarised, light settings) on 4 vCPUs (Intel Xeon), summing to 4.3 min.", "Our DFT code, r²SCAN single point, 5 runs (10 atoms, spin-polarised): from 16 s to 29 s (both of those: 392 k-points, light settings) on 16 vCPUs (Intel Xeon), summing to 1.8 min.", "Our DFT code, r²SCAN relaxation, 4 runs: from 8 s (5 atoms, 1,600 k-points, 7 steps) to 23 s (10 atoms, 800 k-points, spin-polarised, 5 steps) on 16 vCPUs (Intel Xeon), summing to 59 s.", "Our DFT code, r²SCAN single point with band energies (10 atoms, 800 k-points, bands at 204 k-points, spin-polarised): 33 s on 16 vCPUs (Intel Xeon).", "Our DFT code, r²SCAN single point with density of states (10 atoms, 169 k-points, 1,352-point k-mesh for the density of states, spin-polarised): 16 s on 16 vCPUs (Intel Xeon).", "Our DFT code, r²SCAN+SOC single point with density of states (10 atoms, 169 k-points, 1,352-point k-mesh for the density of states): 41 s on 16 vCPUs (Intel Xeon).", "Together these used 86 vCPU-minutes."]}}